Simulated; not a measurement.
{"formula": "Fe2Ni", "space_group": "C2/m", "property": "electric field gradients and quadrupole couplings", "method": {"name": "r²SCAN", "program": "our DFT code", "known_error": "In our tests on 74 crystals, none a known magnet or with a U, 83 quadrupole couplings lay typically 10% from the measured ones, but small ones can be far off, and in four salts with nearly degenerate d orbitals Fe's Mössbauer splittings were mostly 1.6 to 3 times too large."}, "notes": ["The gradients are for atoms at rest. Vzz is the tensor's principal value of largest size. A coupling is the size of eQVzz/h, for the isotope's tabulated quadrupole moment Q (Stone, IAEA, INDC(NDS)-0833, 2021). A site's number counts its element's sites in the structure's order.", "The gradient at Ni is less sure than the known error says. In our repeats of gradients over 0.3 × 10²¹ V/m² that passed our other checks, our DFT code's and VASP's sizes differed by over a quarter at 17 of 48 sites of Ni and 12 of 44 of Ir, against 4% of all others.", "The gradients are those of the magnetic state, whose order, uneven filling of the orbitals or slight distortion can give a site a gradient or an asymmetry that the structure's symmetry forbids. Where it makes a site's atoms differ, the largest is given. An NQR line leaves out the hyperfine field of that order, which would split it.", "The remaining notes are on the crystal's structure and ground state.", "r²SCAN puts the magnetic metals Cr, Fe and Co too low in energy beside many of their compounds, so one that has been made can seem unstable, most of all where that element is among its competing phases.", "r²SCAN can give a metal moments that are too large, or that the real one lacks, and can choose the wrong order."], "caution": "Some of these results are doubtful; see the notes after them.", "values": {"sites": {"Fe1": {"Vzz_1e21_V_per_m2": 1.02, "asymmetry": 0.71}, "Fe2": {"Vzz_1e21_V_per_m2": 2.82, "asymmetry": 0.18}, "Ni": {"Vzz_1e21_V_per_m2": 1.8, "asymmetry": 0.41, "Vzz_axis": "at 38° to its shortest bond (to Fe)", "isotope": "61Ni", "quadrupole_coupling_size_MHz": 7.03, "highest_NQR_line_MHz": 3.61}}}, "structure": {"cell": {"a": 8.674, "b": 2.992, "c": 5.607, "beta": 108.73}, "sites": [["Fe", "4i", 0.0029, 0, 0.2524], ["Fe", "4i", 0.3318, 0, 0.9131], ["Ni", "4i", 0.3383, 0, 0.4151]], "relaxed_in": "r²SCAN", "starting_structure": "a calculated one from the Alexandria database"}, "ground_state": {"method": "r²SCAN", "program": "our DFT code", "energy_above_hull_meV_per_atom": 38, "magnetic_order": "ferromagnetic"}, "notes_on_the_results": {"notes": ["By Löwdin's projections, Ni's d orbitals hold 8.80 electrons, and dxy + dx²−y² − (dxz + dyz)/2 − dz² is +0.08, with z along the axis of Vzz. These counts move charge from anions to cations, so they compare only between sites with like neighbours, and to about 0.03 electron. A positive imbalance makes Vzz more positive, but uneven p orbitals, which aren't counted, often outweigh it.", "At Fe1 and Fe2, a coarser mesh of k-points may change the gradient by up to a quarter, or by 0.04 × 10²¹ V/m² where it is small.", "The remaining notes are on the crystal's structure and ground state.", "The crystal's relaxation moved far from the starting structure."]}, "run_times": {"this_property": ["Our DFT code, r²SCAN single point with electric field gradients, 2 runs (6 atoms, spin-polarised): 74 s (3,240 k-points) and 4.2 min (6,272 k-points) on 16 vCPUs (Intel Xeon).", "Our DFT code, r²SCAN single point (6 atoms, 1,280 k-points, spin-polarised): 48 s on 16 vCPUs (Intel Xeon).", "Together these used 1.7 vCPU-hours."]}}